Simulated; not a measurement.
{"formula": "YB12", "space_group": "Fm-3m", "property": "orbital make-up of the electronic states", "method": {"name": "r²SCAN, with Löwdin's projections of the states", "program": "our DFT code", "known_error": "In our tests on 61 crystals, our DFT code and VASP agreed within 0.05 eV on a centre and 1 point on a share nine times in ten, but another choice of orbitals often changes a share by 10 to 60% of itself, and typically moves a centre by 0.1 eV, or by 0.3 for an early metal's d and 0.7 for a metal's p."}, "notes": ["Our DFT code projects the states on free atoms' orbitals, made orthogonal by Löwdin's method, and our own script averages over energy, so counts and shares are approximate.", "A shell's centre is the mean energy of the middle 80% of its filled states, over all its element's atoms, and its marks are the means around their 10% and 90% points. Its count includes its share of the bonds, so a formally empty shell has one too.", "Energies are from the Fermi level, and states are counted down to −17 eV. A shell may have gaps between its marks, so its centre is a mean and needn't be a level. Weight in a distant band can pull a mark far out, and the centre too.", "Densities of states are of both spins, and are converged to about 5%, except beside narrow peaks and in dips. Those at the Fermi level are averaged over about 0.1 eV, so beside a steep edge they take in its tail.", "The rest of the states lies in shells that aren't named, such as most elements' outer s, or in no orbital, as between the atoms. Most metals' empty p shells aren't projected on, so their neighbours' counts and shares take in part of that weight.", "The d shell of Y is wide enough to take in part of the neighbours' states, so its weight in the filled states and at the Fermi level can be too high."], "structure": {"cell": {"a": 7.49}, "sites": [["Y", "4a", 0, 0, 0], ["B", "48i", 0.5, 0.1689, 0.1689]], "relaxed_in": "r²SCAN", "starting_structure": "a measured one from the Crystallography Open Database"}, "values": {"filled_shells": {"Y 4d": {"electrons_per_atom": 1.9, "centre_eV": -4.56, "lower_mark_eV": -10.8, "upper_mark_eV": -1.0}, "B 2p": {"electrons_per_atom": 2.3, "centre_eV": -5.12, "lower_mark_eV": -11.0, "upper_mark_eV": -1.8}}, "states_at_the_fermi_level_per_eV_per_atom": 0.074, "mean_states_per_eV_per_atom_in_ranges_from_the_fermi_level": {"−1.5 to 0 eV": 0.099, "−0.3 to 0 eV": 0.071, "0 to 0.3 eV": 0.079, "0 to 1.5 eV": 0.095}, "shares_at_the_fermi_level_percent": {"B 2p": 74, "Y 4d": 23, "the rest": 4}, "states_at_the_fermi_level_per_eV_per_atom_of_its_element": {"Y 4d": 0.22, "B 2p": 0.059}}, "ground_state": {"method": "r²SCAN", "program": "our DFT code", "energy_above_hull_meV_per_atom": 0, "magnetic_order": "none"}, "notes_on_the_results": {"notes": ["Within 1.5 eV of the Fermi level the density of states, per eV and atom and averaged over about 0.1 eV, is highest (0.23) at the lower end of that range. Within 1.5 eV of the Fermi level it is lowest (0.051) at −0.85 eV."]}, "run_times": {"this_property": ["Our DFT code, r²SCAN single point with density of states (13 atoms, 8×8×8 k-mesh, 15×15×15 k-mesh for the density of states): 8 s on 4 vCPUs (AMD EPYC)."]}}